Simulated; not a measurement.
{"material": "amorphous SiO₂/largely crystalline HfO₂ with an oxide layer of 75% Pm and 25% Sn", "family": "dipole layers between amorphous silica and largely crystalline hafnia", "design": {"dopant": "Sn", "codopant": "Pm", "share": 75}, "added_cations_1e14_per_cm2": {"Pm": 5.44, "Sn": 1.81}, "method": "Learned potentials made this structure. NEP89 quenched the two films, and PET-MAD relaxed them, and then, with every mass set to 25 u, melted the middle of the stack at 5000 K, held it at 3200 K for 4.5 ps, cooled it to 1400 K in 9 ps and then to 100 K, and relaxed it. r²SCAN in our DFT code at 500 eV (PAW, Γ point, dipole correction) then relaxed it for up to 12 steps, towards 0.12 eV/Å. Atoms tagged 0 stayed where the potentials put them, and those tagged 2 moved as one body. The undoped stacks' and crystalline oxides' values were calculated beforehand in our DFT code, with the same PAW files. A threshold shift is the vacuum step of a blank, which is the same stack with a layer of HfO₂, less this stack's. The learned potential is poor for open 4f shells, so it melted La in place of Pm, and only the DFT relaxation tells the two apart. There Pm is trivalent, with its 4f electrons held in the core, so their levels are left out of the gap.", "check_against_measurements": "This method missed its check: for six elements, differences between mean shifts were 0.32 V off, where 0.25 was allowed and predicting no change gives 0.44. That supports a large change's direction, and not its size. The other quantities are unchecked. No measured shift was compared for Pm. No measured shift was compared for Sn.", "limits": "There is no silicon channel, gate metal or fixed charge, and the layer was put at the interface by hand. The potentials have no explicit long-range electrostatics. PET-MAD's energies favour large dipoles more than r²SCAN's do, so it probably exaggerates differences between layers. The slab's free faces can set its gap. The melt's height is fixed by an assumed volume for each oxide, which the added thickness mostly repeats.", "note": "This is one small glass. Its step scatters from glass to glass by 0.6 to 1.2 V, depending on the layer, so only the mean of many is a prediction. A state's shares are as our DFT code divides it among the atoms, and another division would give other shares.", "caution": "Some of these results are doubtful; see the notes after them.", "zero_of_the_shifts": "The blank only adds HfO₂ to HfO₂, which should shift nothing, yet its vacuum step lies 0.26 ± 0.05 V from that of the stack with no layer, for an unknown cause. So the zero of these shifts is unsure by about that much, and those from the blank were mostly more negative than the measured ones.", "threshold_shift_of_all_cells_V": {"mean": -0.425, "standard_error": 0.08, "cells": 123, "mean_from_the_stack_with_no_layer": -0.168}, "r2SCAN": {"vacuum_step_hafnia_less_silica_eV": -0.345, "slab_gap_eV": 1.378, "highest_filled_state_shares": {"Si": 0.0, "O": 0.96, "Hf": 0.04, "Sn": 0.0, "Pm": 0.0}, "lowest_empty_state_shares": {"Si": 0.05, "O": 0.55, "Hf": 0.0, "Sn": 0.4, "Pm": 0.0}, "threshold_shift_V": -1.349, "largest_force_left_eV_per_angstrom": 0.395, "dopants": {"Pm": {"effective_coordination_number": 5.72, "oxygen_bond_angstrom": 2.406, "share_of_its_oxygens_on_Si": 0.52, "share_of_its_oxygens_on_Hf": 0.56}, "Sn": {"effective_coordination_number": 3.98, "oxygen_bond_angstrom": 1.981, "share_of_its_oxygens_on_Si": 0.71, "share_of_its_oxygens_on_Hf": 0.0}}, "Si_O_Si_bridges": 38, "oxygens_on_one_Si": 20, "O_O_bonds": 0}, "structure_from_the_learned_potentials": {"cell_angstrom": [10.5, 10.5, 29.0], "elements": "Si O O O O O Si O O O O O Si Si O Si O O O Si O O O Si O Si Si Si O O Si Si O Si Si Si O O O Si Si O Si O O Si O O O O O Si O Si O O O O Si O Si O Si O O O O O O O O O O O O O O O Hf Hf O O O O O Hf Hf Hf Hf O O O O O O O Hf O Hf Hf O Hf O Hf Hf O O O O O Hf O O O O O O Hf O O O Hf O O Hf Hf O Hf O O Hf O Hf Hf O Hf O O O O O O Hf Hf O Sn O O Pm Sn O Pm O O O Pm O Pm O O O O Pm Pm O", "tags": "110111110011111110000100100001110110001000001000001010101010001011100111111222121221212111212211212222212221112112122112121111122212212211122211111111111111111111111", "positions_angstrom": [[0.525, 0.618, 11.155], [4.15, 6.008, 12.756], [5.498, 1.942, 7.591], [6.29, 6.807, 10.835], [3.911, 0.054, 18.405], [3.853, 7.721, 9.778], [2.625, 6.786, 9.264], [3.78, 5.482, 20.338], [8.62, 5.064, 6.491], [3.021, 6.167, 7.797], [0.667, 5.508, 16.155], [7.264, 4.445, 13.824], [5.304, 8.067, 10.426], [7.356, 8.822, 19.494], [3.184, 3.666, 11.778], [9.076, 1.473, 13.425], [8.143, 5.125, 11.494], [2.45, 4.68, 5.588], [6.457, 4.384, 7.82], [3.416, 8.642, 6.052], [3.221, 0.674, 7.231], [8.202, 5.983, 9.03], [1.993, 8.897, 6.848], [6.089, 3.212, 6.768], [5.782, 4.542, 17.752], [8.752, 9.887, 7.113], [2.376, 6.126, 6.282], [6.188, 8.374, 7.603], [5.011, 3.895, 5.765], [4.403, 1.208, 12.168], [2.896, 5.316, 12.008], [3.319, 2.119, 11.306], [9.232, 0.253, 5.814], [7.669, 3.852, 12.383], [4.954, 4.748, 16.342], [0.744, 7.982, 7.374], [3.233, 3.182, 7.584], [9.786, 8.64, 7.286], [1.204, 7.542, 8.9], [7.53, 5.58, 7.607], [8.826, 3.444, 6.392], [0.48, 1.343, 7.431], [0.002, 1.269, 5.871], [3.533, 9.895, 5.022], [2.467, 5.716, 10.445], [3.462, 3.5, 5.984], [7.404, 2.807, 5.921], [4.726, 8.61, 6.985], [8.807, 0.345, 8.432], [3.287, 2.171, 5.077], [4.724, 0.562, 14.877], [3.953, 1.818, 8.132], [1.894, 1.417, 11.534], [2.821, 0.724, 5.624], [1.632, 5.904, 12.906], [9.991, 2.781, 5.464], [7.601, 0.846, 13.242], [9.069, 2.975, 7.934], [7.91, 6.427, 10.575], [6.768, 6.92, 7.185], [9.789, 1.638, 8.491], [0.836, 6.633, 6.444], [4.726, 1.802, 15.96], [7.237, 9.408, 6.939], [3.799, 1.831, 9.731], [10.33, 1.628, 10.011], [6.602, 3.012, 11.549], [3.229, 7.18, 5.371], [1.272, 0.677, 5.11], [8.812, 7.588, 11.182], [9.736, 1.708, 14.886], [6.139, 8.715, 9.173], [2.769, 8.871, 16.408], [2.285, 9.379, 13.581], [8.849, 1.756, 20.286], [10.046, 5.348, 23.929], [1.989, 5.353, 23.968], [7.557, 3.605, 22.16], [5.103, 0.19, 19.938], [0.841, 0.098, 23.549], [1.332, 0.051, 18.093], [10.083, 3.597, 21.972], [1.99, 8.847, 23.968], [8.975, 5.357, 20.226], [4.79, 5.359, 23.91], [10.325, 0.102, 19.676], [3.421, 8.852, 22.434], [2.482, 1.777, 18.561], [0.085, 6.918, 19.754], [3.635, 8.827, 20.346], [4.792, 1.859, 23.912], [0.913, 5.032, 19.702], [10.083, 7.099, 21.972], [4.832, 7.104, 21.952], [9.154, 6.545, 14.152], [6.127, 2.02, 19.658], [8.674, 5.355, 22.456], [4.97, 3.344, 15.501], [8.673, 1.855, 22.456], [0.841, 7.1, 23.551], [7.559, 7.107, 22.161], [6.082, 0.107, 23.544], [4.79, 8.857, 23.908], [2.574, 8.802, 18.477], [0.842, 3.599, 23.551], [2.303, 0.099, 22.15], [4.831, 3.602, 21.956], [0.075, 8.628, 15.155], [8.197, 5.521, 16.475], [6.29, 5.342, 19.986], [6.083, 3.606, 23.543], [0.836, 3.137, 17.926], [6.158, 8.837, 20.585], [7.23, 5.357, 23.973], [3.337, 3.63, 18.542], [2.305, 3.602, 22.154], [10.046, 8.856, 23.928], [1.797, 4.969, 17.747], [3.185, 1.718, 16.556], [1.992, 1.849, 23.968], [3.69, 1.795, 20.32], [6.083, 7.107, 23.541], [8.541, 3.501, 18.326], [5.176, 9.067, 11.675], [5.074, 7.069, 19.888], [9.218, 7.364, 15.982], [0.945, 1.773, 20.043], [3.422, 1.852, 22.436], [7.233, 1.858, 23.978], [7.555, 0.109, 22.162], [4.917, 3.822, 19.758], [7.23, 8.858, 23.974], [3.421, 5.354, 22.436], [7.624, 1.651, 18.305], [2.302, 7.102, 22.149], [8.673, 8.858, 22.455], [0.865, 8.823, 19.883], [5.406, 6.051, 15.504], [6.969, 7.468, 18.694], [4.83, 0.105, 21.955], [10.05, 1.849, 23.925], [10.081, 0.096, 21.969], [7.786, 5.496, 18.462], [10.161, 3.403, 19.711], [7.51, 8.268, 15.698], [4.143, 9.937, 13.235], [0.711, 9.579, 10.859], [6.057, 1.405, 16.886], [6.602, 6.694, 13.711], [6.637, 0.99, 11.37], [1.696, 6.952, 18.383], [1.234, 0.012, 15.592], [4.39, 7.746, 18.151], [9.053, 3.001, 12.743], [6.813, 10.132, 18.666], [0.133, 8.002, 12.536], [9.197, 0.472, 18.064], [9.49, 4.255, 15.074], [10.133, 0.594, 12.54], [9.427, 6.971, 18.154], [8.797, 8.942, 20.204], [3.372, 5.188, 16.496], [5.529, 9.167, 16.488], [2.931, 6.948, 14.859], [4.879, 8.42, 14.344]]}, "structure_after_r2SCAN": {"cell_angstrom": [10.5, 10.5, 29.0], "elements": "Si O O O O O Si O O O O O Si Si O Si O O O Si O O O Si O Si Si Si O O Si Si O Si Si Si O O O Si Si O Si O O Si O O O O O Si O Si O O O O Si O Si O Si O O O O O O O O O O O O O O O Hf Hf O O O O O Hf Hf Hf Hf O O O O O O O Hf O Hf Hf O Hf O Hf Hf O O O O O Hf O O O O O O Hf O O O Hf O O Hf Hf O Hf O O Hf O Hf Hf O Hf O O O O O O Hf Hf O Sn O O Pm Sn O Pm O O O Pm O Pm O O O O Pm Pm O", "tags": "110111110011111110000100100001110110001000001000001010101010001011100111111222121221212111212211212222212221112112122112121111122212212211122211111111111111111111111", "positions_angstrom": [[0.303, 0.308, 11.019], [3.903, 5.556, 12.546], [5.498, 1.942, 7.591], [6.006, 6.692, 10.776], [3.261, -0.422, 17.814], [3.7, 7.728, 9.905], [2.552, 6.737, 9.24], [3.057, 4.998, 19.686], [8.62, 5.064, 6.491], [3.021, 6.167, 7.797], [-0.114, 5.095, 15.844], [6.659, 3.762, 13.473], [5.214, 8.037, 10.354], [6.654, 8.352, 18.945], [2.656, 3.358, 11.596], [8.871, 1.151, 13.22], [7.593, 4.704, 11.2], [2.45, 4.68, 5.588], [6.457, 4.384, 7.82], [3.416, 8.642, 6.052], [3.221, 0.674, 7.231], [8.147, 5.97, 9.044], [1.993, 8.897, 6.848], [6.089, 3.212, 6.768], [5.097, 4.009, 17.271], [8.752, 9.887, 7.113], [2.376, 6.126, 6.282], [6.188, 8.374, 7.603], [5.011, 3.895, 5.765], [4.107, 1.073, 12.194], [2.6, 5.035, 11.8], [3.046, 1.868, 11.159], [9.232, 0.253, 5.814], [7.33, 3.397, 12.09], [4.256, 4.236, 15.894], [0.744, 7.982, 7.374], [3.233, 3.182, 7.584], [9.786, 8.64, 7.286], [1.171, 7.524, 8.895], [7.53, 5.58, 7.607], [8.826, 3.444, 6.392], [0.48, 1.343, 7.431], [0.002, 1.269, 5.871], [3.533, 9.895, 5.022], [2.35, 5.523, 10.25], [3.462, 3.5, 5.984], [7.404, 2.807, 5.921], [4.726, 8.61, 6.985], [8.807, 0.345, 8.432], [3.287, 2.171, 5.077], [4.499, 0.061, 14.511], [3.953, 1.818, 8.132], [1.864, 0.79, 11.214], [2.821, 0.724, 5.624], [1.345, 5.7, 12.634], [9.991, 2.781, 5.464], [7.509, 0.246, 12.92], [9.069, 2.975, 7.934], [7.611, 6.194, 10.557], [6.768, 6.92, 7.185], [9.789, 1.638, 8.491], [0.836, 6.633, 6.444], [4.135, 1.333, 15.546], [7.237, 9.408, 6.939], [3.83, 1.697, 9.721], [10.269, 1.561, 10.033], [6.512, 2.358, 11.06], [3.229, 7.18, 5.371], [1.272, 0.677, 5.11], [8.43, 7.269, 11.342], [9.203, 1.301, 14.765], [6.092, 8.703, 9.177], [2.166, 8.428, 15.828], [1.769, 9.023, 13.142], [8.153, 1.328, 19.69], [9.304, 4.868, 23.34], [1.247, 4.873, 23.38], [6.815, 3.125, 21.572], [4.42, -0.264, 19.38], [0.099, -0.382, 22.96], [0.652, -0.427, 17.488], [9.341, 3.117, 21.383], [1.248, 8.367, 23.38], [8.288, 4.841, 19.648], [4.048, 4.879, 23.322], [9.63, -0.379, 19.133], [2.679, 8.372, 21.845], [1.794, 1.291, 18.002], [-0.577, 6.459, 19.252], [2.936, 8.326, 19.737], [4.05, 1.379, 23.323], [0.254, 4.563, 19.21], [9.341, 6.619, 21.384], [4.09, 6.624, 21.363], [8.681, 5.862, 13.824], [5.46, 1.544, 19.192], [7.932, 4.875, 21.868], [4.283, 2.864, 14.992], [7.931, 1.375, 21.867], [0.099, 6.62, 22.962], [6.817, 6.627, 21.572], [5.34, -0.373, 22.955], [4.049, 8.377, 23.319], [1.911, 8.346, 17.922], [0.1, 3.119, 22.962], [1.561, -0.381, 21.562], [4.089, 3.122, 21.367], [-0.531, 8.197, 14.623], [7.381, 5.142, 15.963], [5.598, 4.893, 19.46], [5.341, 3.126, 22.955], [0.169, 2.713, 17.355], [5.454, 8.363, 20.022], [6.489, 4.877, 23.384], [2.707, 3.085, 17.911], [1.563, 3.122, 21.565], [9.304, 8.376, 23.339], [1.174, 4.515, 17.315], [2.539, 1.127, 15.894], [1.251, 1.369, 23.38], [2.977, 1.305, 19.722], [5.341, 6.627, 22.952], [7.93, 3.066, 17.645], [5.174, 9.294, 11.491], [4.352, 6.587, 19.327], [8.762, 6.842, 15.552], [0.26, 1.303, 19.439], [2.68, 1.372, 21.848], [6.492, 1.378, 23.39], [6.813, -0.371, 21.573], [4.234, 3.328, 19.22], [6.489, 8.378, 23.386], [2.679, 4.874, 21.847], [6.998, 1.212, 17.854], [1.56, 6.622, 21.56], [7.931, 8.378, 21.866], [0.179, 8.372, 19.306], [4.739, 5.599, 15.18], [6.252, 7.031, 18.088], [4.088, -0.375, 21.366], [9.309, 1.369, 23.336], [9.339, -0.384, 21.381], [7.064, 5.049, 17.969], [9.491, 2.964, 19.167], [6.993, 7.726, 15.222], [3.612, 9.513, 13.087], [0.092, 9.286, 10.69], [5.422, 1.097, 16.511], [6.238, 6.087, 13.631], [6.015, 0.65, 11.794], [1.043, 6.5, 17.874], [0.655, -0.451, 15.145], [3.718, 7.251, 17.536], [8.73, 2.641, 12.534], [6.128, 9.657, 18.096], [-0.193, 7.589, 12.409], [8.504, -0.03, 17.535], [8.811, 3.695, 15.088], [10.169, 0.481, 12.544], [8.747, 6.503, 17.67], [8.094, 8.473, 19.638], [2.669, 4.684, 15.947], [5.046, 8.551, 16.128], [2.608, 6.518, 14.539], [4.434, 7.916, 13.899]]}, "notes_on_the_results": {"known_limit": "Where our DFT code holds a lanthanide's 4f shell in the core, it uses pslibrary's PAW files with an added f projector. That projector was set by agreement with VASP, so a repeat in VASP isn't wholly independent. "}, "run_times": ["melt and quench of 2 cells with the learned potential PET-MAD, 64 runs (165 atoms): 2,199 to 6,314 s each on 4 vCPUs (AMD EPYC, Intel Xeon).", "r²SCAN relaxation in our DFT code, 126 runs (165 atoms): 157 to 1,215 s each on 16 vCPUs (AMD EPYC, Intel Xeon).", "HSE06 single point in our DFT code, 4 runs (165 atoms): 413 to 1,012 s each on 16 vCPUs (AMD EPYC, Intel Xeon)."]}